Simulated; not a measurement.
{"material": "amorphous Al₉₅Ta₅ oxide", "family": "amorphous high-κ oxides", "design": {"base": "Al", "second": "Ta", "second_percent": 5, "third": null, "third_percent": 0, "fourth": null, "fourth_percent": 0, "nitrogen": 0}, "nominal_atomic_percent": {"Al": 37.25, "O": 60.78, "Ta": 1.96}, "method": "One cell of this glass, which learned potentials quenched from the melt and DFT then relaxed. One cell's values scatter about the glass's. Springs kept the hot anions from pairing. So fast a quench leaves more disorder than a real glass has, and the composition may really crystallise or unmix. VASP then calculated the cells in r²SCAN+rVV10 at one k-point, without spin. A cell counts as relaxed if no force is over 0.15 eV/Å. A learned potential proposes how the ions follow a strain or a field, and directions in which it slides are pinned. That can leave one cell's modulus a fifth too high. The moduli are Voigt's averages, an upper bound. Neighbours are counted within 1.32 times the cation's usual distance to its three nearest anions, and their means are over the cations. The mean bond length averages each kind of bond's median. The formation energy is from the elements' crystals and molecules, whose runs had their own cutoff and k-meshes, with no correction. The electrons' responses are plain r²SCAN's. The spectrum is of independent electrons on a finer mesh, with the empty bands raised by HSE06's shift. Tauc's line is fitted where α is 30,000 to 200,000 per cm, and no gap is given where it ends well below the cells' lowest transitions. The index is at 633 nm, from ε∞ in a finite field, with that spectrum's dispersion.", "check_against_measurements": {"summary": "Against measurements on dense films and bulk glasses of oxides and oxynitrides, this method's mean error, and its root-mean-square error in a change, were: density 1% low and 5% (45 cases); Young's modulus 18% low and 21% (29 cases); index 1% high and 3% (34 cases); dielectric constant κ 3% low and 37% (76 cases); Tauc gap 13% low and 23% (31 cases, and 1 with no value). Over amorphous materials of all sorts, they were 1% high and 2% for 50 bond lengths, and 1% high and 13% for 53 coordination numbers. No formation energy or thermal conductivity was compared.", "properties": {"density": {"bar": "met", "least_change_taken_as_resolved": "12%"}, "Young's modulus": {"bar": "missed, with an error in a change of 21% (23% among films), against a bar of 11% and 64% for predicting no change", "least_change_taken_as_resolved": "26%"}, "refractive index": {"bar": "missed, with an error in a change of 4.1% among films, against a bar of 3.5% and 19% for predicting no change", "least_change_taken_as_resolved": "7%"}, "dielectric constant κ": {"bar": "missed, with an error in a change of 37% (45% among films), against a bar of 15% and 90% for predicting no change", "least_change_taken_as_resolved": "57%"}, "Tauc gap": {"bar": "missed, with an error in a change of 23%, against a bar of 9% and 39% for predicting no change", "least_change_taken_as_resolved": "26%"}, "mean bond length": {"bar": "missed, with an error in a change of 2.7% among films, against a bar of 2% and 22% for predicting no change", "least_change_taken_as_resolved": "4%"}, "mean coordination number": {"bar": "missed, with an error in a change of 13% (15% among films), against a bar of 10% and 69% for predicting no change", "least_change_taken_as_resolved": "17%"}}}, "atoms_in_the_cell": {"Al": 38, "O": 62, "Ta": 2}, "density_g_per_cm3": 3.546, "youngs_modulus_gpa": 172.484, "mean_coordination": 4.725, "mean_bond_length_angstrom": 1.829, "formation_energy_ev_per_atom": -3.227, "static_dielectric_constant": 8.093, "refractive_index": 1.699, "tauc_gap_ev": 5.553, "bulk_modulus_gpa": 130.704, "shear_modulus_gpa": 67.374, "electronic_dielectric_constant": 2.837, "hse06_gap_between_levels_at_gamma_ev": 5.22, "failures": [], "structure_from_the_learned_potential": {"cubic_cell_side_angstrom": 10.375, "positions_angstrom": {"Al": [[8.635, 6.187, 9.965], [7.433, 2.536, 3.588], [3.68, 1.787, 7.129], [7.813, 1.158, 9.776], [5.674, 0.325, 1.821], [9.417, 0.838, 4.669], [0.932, 5.012, 7.368], [10.198, 7.896, 7.899], [2.653, 3.235, 1.868], [8.95, 5.572, 2.721], [10.123, 2.889, 2.969], [1.694, 9.377, 5.754], [2.989, 7.708, 7.581], [4.334, 2.14, 4.303], [6.128, 4.093, 5.813], [0.374, 2.807, 8.874], [6.871, 3.873, 8.628], [5.866, 6.997, 8.816], [4.93, 9.535, 5.627], [3.078, 4.44, 4.922], [4.067, 5.151, 7.739], [8.247, 5.886, 7.069], [1.328, 6.407, 4.514], [7.243, 8.993, 7.632], [8.654, 10.104, 2.219], [0.879, 4.997, 0.57], [1.194, 1.986, 5.984], [9.513, 0.292, 7.837], [4.945, 10.071, 9.655], [3.215, 2.827, 9.739], [9.808, 8.032, 3.539], [5.742, 6.092, 0.985], [5.916, 2.931, 0.948], [6.683, 8.027, 3.273], [10.181, 9.18, 0.193], [4.151, 7.301, 3.513], [6.757, 1.18, 6.486], [2.11, 0.158, 8.778]], "O": [[5.891, 3.069, 4.416], [0.313, 2.228, 4.474], [1.473, 5.004, 5.567], [2.402, 5.915, 7.859], [7.256, 7.201, 7.632], [1.741, 1.831, 9.477], [6.465, 2.897, 7.156], [3.414, 8.852, 6.136], [4.549, 6.938, 7.626], [5.535, 6.905, 2.511], [1.61, 6.658, 0.582], [0.062, 6.258, 3.353], [8.248, 4.98, 8.622], [8.622, 3.895, 3.232], [4.876, 1.046, 5.902], [7.504, 5.082, 5.779], [7.067, 2.797, 9.965], [3.036, 8.216, 2.513], [0.722, 3.198, 7.184], [6.052, 4.525, 1.473], [3.646, 3.337, 8.106], [10.273, 0.602, 6.24], [6.516, 1.875, 2.232], [2.957, 2.603, 5.574], [7.85, 1.583, 5.111], [5.877, 8.852, 8.826], [0.439, 4.514, 9.268], [6.243, 0.537, 0.107], [8.995, 9.016, 7.345], [0.853, 8.09, 4.731], [8.834, 0.054, 0.421], [4.427, 6.918, 0.078], [0.403, 9.921, 8.96], [7.564, 0.504, 8.044], [9.983, 6.265, 7.116], [4.218, 9.807, 0.966], [3.059, 6.122, 4.115], [8.142, 7.074, 3.375], [2.183, 0.695, 6.977], [6.557, 9.709, 6.181], [9.354, 1.809, 8.869], [3.47, 3.505, 3.399], [1.601, 9.514, 0.875], [9.038, 1.437, 2.816], [1.973, 10.296, 4.194], [9.707, 7.613, 9.595], [1.349, 8.325, 7.196], [9.401, 5.476, 0.995], [3.964, 0.828, 8.706], [4.226, 2.431, 0.77], [5.275, 8.383, 4.353], [9.082, 9.61, 4.023], [7.002, 6.758, 10.326], [6.915, 9.56, 2.439], [9.76, 8.682, 1.869], [0.862, 3.873, 2.059], [2.561, 4.178, 0.359], [4.374, 0.675, 3.198], [2.983, 8.83, 9.12], [4.492, 4.737, 6.008], [1.979, 1.574, 1.999], [5.571, 5.052, 8.759]], "Ta": [[2.887, 7.937, 0.547], [2.638, 10.319, 2.459]]}}, "structure_relaxed_by_dft": {"cubic_cell_side_angstrom": 10.367, "positions_angstrom": {"Al": [[8.638, 6.179, 9.955], [7.425, 2.537, 3.588], [3.675, 1.783, 7.128], [7.806, 1.156, 9.77], [5.671, 0.325, 1.811], [9.414, 0.836, 4.663], [0.929, 5.006, 7.363], [10.19, 7.889, 7.894], [2.646, 3.234, 1.867], [8.932, 5.565, 2.722], [10.117, 2.885, 2.968], [1.688, 9.376, 5.757], [2.983, 7.699, 7.566], [4.323, 2.132, 4.304], [6.119, 4.087, 5.803], [0.365, 2.814, 8.875], [6.867, 3.867, 8.622], [5.862, 6.986, 8.806], [4.923, 9.528, 5.627], [3.073, 4.434, 4.918], [4.063, 5.148, 7.733], [8.244, 5.874, 7.055], [1.325, 6.4, 4.513], [7.233, 8.981, 7.62], [8.652, 10.094, 2.218], [0.877, 4.993, 0.573], [1.192, 1.982, 5.981], [9.502, 0.292, 7.834], [4.943, 10.059, 9.644], [3.22, 2.819, 9.732], [9.805, 8.026, 3.542], [5.751, 6.097, 0.987], [5.917, 2.939, 0.957], [6.676, 8.031, 3.275], [10.182, 9.177, 0.193], [4.144, 7.302, 3.513], [6.757, 1.178, 6.482], [2.1, 0.157, 8.784]], "O": [[5.88, 3.051, 4.416], [0.313, 2.226, 4.474], [1.474, 4.998, 5.565], [2.397, 5.909, 7.853], [7.251, 7.189, 7.619], [1.735, 1.836, 9.47], [6.463, 2.893, 7.151], [3.407, 8.843, 6.126], [4.546, 6.933, 7.617], [5.524, 6.922, 2.5], [1.615, 6.647, 0.582], [0.052, 6.248, 3.36], [8.238, 4.976, 8.615], [8.612, 3.886, 3.229], [4.867, 1.044, 5.9], [7.499, 5.07, 5.764], [7.067, 2.798, 9.965], [3.03, 8.214, 2.505], [0.72, 3.193, 7.185], [6.071, 4.532, 1.487], [3.646, 3.334, 8.1], [10.265, 0.598, 6.237], [6.514, 1.872, 2.231], [2.951, 2.594, 5.571], [7.845, 1.578, 5.105], [5.876, 8.842, 8.817], [0.433, 4.523, 9.262], [6.238, 0.536, 0.102], [8.984, 9.009, 7.347], [0.854, 8.086, 4.732], [8.824, 0.049, 0.419], [4.433, 6.907, 0.069], [0.397, 9.914, 8.952], [7.553, 0.505, 8.039], [9.973, 6.262, 7.109], [4.217, 9.796, 0.96], [3.053, 6.114, 4.103], [8.132, 7.075, 3.362], [2.18, 0.69, 6.978], [6.55, 9.704, 6.174], [9.342, 1.808, 8.867], [3.463, 3.498, 3.398], [1.611, 9.524, 0.847], [9.04, 1.43, 2.811], [1.968, 10.295, 4.195], [9.707, 7.606, 9.592], [1.345, 8.322, 7.196], [9.395, 5.469, 0.998], [3.957, 0.834, 8.71], [4.23, 2.435, 0.774], [5.271, 8.381, 4.352], [9.072, 9.599, 4.026], [7.004, 6.754, 10.31], [6.912, 9.554, 2.43], [9.779, 8.689, 1.875], [0.86, 3.874, 2.06], [2.557, 4.172, 0.356], [4.372, 0.674, 3.187], [2.983, 8.825, 9.105], [4.484, 4.729, 6.003], [1.964, 1.58, 1.996], [5.568, 5.045, 8.752]], "Ta": [[2.892, 7.931, 0.538], [2.635, 10.318, 2.454]]}}, "run_times": ["melt and quench on the learned potential PET-MAD-S 1.6 (with VASP's single points, to correct its pressure), 6 runs (102 atoms): 7,473 to 7,563 s each on 4 vCPUs (AMD EPYC).", "r²SCAN+rVV10 relaxation in VASP, 6 runs (102 atoms): 227 to 491 s each on 16 vCPUs (AMD EPYC).", "r²SCAN response to a field in VASP, 4 runs (102 atoms): 699 to 1,402 s each on 16 vCPUs (AMD EPYC).", "r²SCAN+rVV10 force constants in VASP, 4 runs (102 atoms): 402 to 657 s each on 16 vCPUs (AMD EPYC).", "r²SCAN+rVV10 elastic constants in VASP, 6 runs (102 atoms): 516 to 1,058 s each on 16 vCPUs (AMD EPYC, Intel Xeon).", "HSE06 levels in VASP, 4 runs (102 atoms): 90 to 175 s each on 16 vCPUs (AMD EPYC).", "r²SCAN optical spectrum in VASP, 4 runs (102 atoms): 460 to 965 s each on 16 vCPUs (AMD EPYC, Intel Xeon)."]}